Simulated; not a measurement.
{"formula": "IrSb3", "space_group": "Im-3", "property": "electronic permittivity and Born charges", "method": {"name": "HSE06 perturbation theory, with the ions held, on the structure from r²SCAN", "program": "dft", "known_error": "In our tests of HSE06 on 19 crystals without moments, the electronic permittivity was typically 2% from the measured one, and at worst 35% too low."}, "notes": ["The structure's stability wasn't tested in HSE06.", "The values leave out spin–orbit coupling."], "caution": "Some of these results are doubtful; see the notes after them.", "values": {"electronic_permittivity": null, "refractive_index": null, "principal_refractive_indices": null, "birefringence": null, "reflectance_below_the_gap": null, "electronic_polarisability_Å3_per_formula_unit": null, "electronic_permittivity_tensor": null, "born_charges_e": null}, "structure": {"cell": {"a": 9.327}, "sites": [["Ir", "8c", 0.25, 0.25, 0.25], ["Sb", "24g", 0, 0.1534, 0.3397]], "relaxed_in": "r²SCAN", "starting_structure": "a measured one from the Crystallography Open Database"}, "ground_state": {"method": "r²SCAN", "program": "dft", "energy_above_hull_meV_per_atom": 0, "magnetic_order": "none"}, "notes_on_the_results": {"notes": ["The numbers that follow are only as calculated, and are too unsure to count as results. The response to a field didn't converge with the k-points of our usual mesh, and no finer one was run. The DFT code puts the error of ε∞ at 5.2.", "Electronic permittivity ε∞, with the ions held: 17.70. Well below the gap and above the vibrations, the mean gives a refractive index of 4.207.", "Born charges in e, as means over directions: Ir −5.92 (principal values −6.35, −6.35 and −5.06), Sb +1.97 (principal values +1.38, +1.75 and +2.79).", "Where the gap without exact exchange is narrow or closed, as it is here, HSE06's electronic permittivity can be far off.", "The remaining notes are on the crystal's structure and ground state.", "In r²SCAN, a gap as narrow as this crystal's is often half the real one, or less."]}, "run_times": {"this_property": ["HSE06 single point (16 atoms, 3×3×3 k-mesh): 32 s on 16 vCPUs (AMD EPYC).", "HSE06 DFPT permittivity and Born charges with their ground state (16 atoms, 3×3×3 k-mesh, 8×8×8 k-mesh for the field's response in a reduced basis, 2×2×2 k-mesh for the exact exchange in that response): 22 min on 32 vCPUs (AMD EPYC).", "Together these used 12 vCPU-hours."]}}